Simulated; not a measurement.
{"formula": "CaMgSe2", "space_group": "P4/mmm", "property": "lattice thermal conductivity", "of": {"temperature_K": 300}, "method": {"name": "the phonons' Boltzmann equation with three-phonon, four-phonon and isotope scattering, and wave-like tunnelling between branches, on forces from r²SCAN", "program": "The DFT code, phono3py 4.13 and FourPhonon 1.3, with our own scripts for the force constants", "known_error": "In our tests near 300 K, some in PBEsol, crystals that were too anharmonic for this method or had imaginary modes came out at 0.3 to 4 times the measured value."}, "notes": ["Ca and Mg are ordered here on sites with like surroundings, over which a real sample may mix them at random. The conductivity is the ordered model's. Scattering by disorder is left out, so the disordered alloy's may be several times lower, above all where it mixes unlike masses.", "An element's sites are numbered in the order in which the structure lists them.", "Wavevectors q are in the reciprocal axes of the conventional cell.", "The remaining notes are on the crystal's structure and ground state.", "The gap in r²SCAN is typically 20 to 30% too narrow, by our tests."], "caution": "Some of these results are doubtful; see the notes after them.", "values": {"conductivity_W_per_m_K": null}, "structure": {"cell": {"a": 4.052, "c": 5.735}, "sites": [["Ca", "1a", 0, 0, 0], ["Mg", "1d", 0.5, 0.5, 0.5], ["Se", "1b", 0, 0, 0.5], ["Se", "1c", 0.5, 0.5, 0]], "relaxed_in": "r²SCAN", "starting_structure": "a calculated one from the Alexandria database"}, "ground_state": {"method": "r²SCAN", "program": "dft", "energy_above_hull_meV_per_atom": 71, "magnetic_order": "none"}, "notes_on_the_results": {"notes": ["The conductivity isn't settled, since at 300 K the calculated widths of its phonons are on average 21.7% of their frequencies, counting none as over 100%, and we trust this perturbation theory only up to 8%. Without four-phonon scattering, whose calculated rates are unsure once they are so high, the mean width would be 14.0%. The fitted force constants give no imaginary phonon.", "The solution itself came to 2.00 W/(m K), as a mean over directions. That and the figures below may be far off, and count as no values. In our tests, crystals that were too anharmonic mostly came out at 0.4 to 0.9 times their measured conductivities, but CuI at 4 times. The force constants were fitted to the forces in 96 randomly displaced supercells, with Born charges found by perturbation theory with r²SCAN.", "By direction, the solution came to 2.12 W/(m K) in the plane of a and b, and 1.77 along c.", "The heat capacity is 1.68 MJ/(m³ K). In displacements as large as classical thermal motion's, the cubic forces are 18% of the harmonic ones. The strongest bonds set that figure, which says little of a loosely held atom. Over all the modes, most of which carry little heat, the phonons' widths are on average 21.7% of their frequencies, and would be 14.0% without four-phonon scattering. Four-phonon collisions make 26% of the scattering of those that carry the heat.", "Half of the heat is carried by phonons below 58 cm⁻¹, and nine tenths below 228, in a spectrum that reaches 290. Half is carried by free paths of over 9.7 nm, in modes that hold 1.3% of the heat capacity. Half is carried by phonons that are faster than 2.7 km/s, and half by those that live longer than 3.6 ps. These medians follow whichever modes still carry the heat, so more scattering can raise them.", "By frequency, in steps of 50 cm⁻¹ from zero, the shares of the heat are 45, 23, 12, 4, 10 and 6%. By branch, counted from the lowest at each wavevector, the first 6 carry 34, 21, 14, 2, 2 and 2%, and the other 6 together 26%.", "These are the 8 modes with the largest shares of the heat on this mesh of 3,757 wavevectors, each with its number of equivalent wavevectors, its frequency, speed and lifetime, and their joint share: branch 1 at q = (1/17, 0, 0), ×4, 14 cm⁻¹, 2.9 km/s, 160 ps, 7.2%; branch 1 at q = (1/17, 1/17, 1/13), ×8, 24 cm⁻¹, 2.9 km/s, 54 ps, 3.5%; branch 1 at q = (1/17, 1/17, 0), ×4, 20 cm⁻¹, 2.8 km/s, 92 ps, 3.1%; branch 1 at q = (0, 0, 1/13), ×2, 13 cm⁻¹, 2.9 km/s, 140 ps, 2.7%; branch 2 at q = (0, 0, 1/13), ×2, 13 cm⁻¹, 2.9 km/s, 140 ps, 2.7%; branch 2 at q = (1/17, 1/17, 0), ×4, 20 cm⁻¹, 2.9 km/s, 60 ps, 2.2%; branch 3 at q = (1/17, 0, 0), ×4, 25 cm⁻¹, 5.1 km/s, 16 ps, 2.2%; branch 3 at q = (1/17, 0, 1/13), ×8, 33 cm⁻¹, 5.0 km/s, 8.6 ps, 1.9%. The modes nearest Γ also stand for the longer waves that the mesh misses, so their shares, and those of the lowest frequencies, depend on the mesh. The four-phonon rates are sampled at random, so the lifetime and share of a mode that is scattered mostly that way can be far off.", "It would be 41% higher without four-phonon scattering, 1% higher with one isotope of each element, and the same by relaxation times, which treat every collision as resisting the flow. Tunnelling between modes gives 15% of it, or 0.31 W/(m K), which is left out of the shares of the heat above. Our own correction for the longest sound waves, which phono3py's mesh samples poorly, gives 9% of the conductivity. In grains of 100 nm, whose walls scatter every phonon, it is 1.54 W/(m K), or 77% as much. That includes 0.31 W/(m K) of tunnelling, which was calculated again with the walls' scattering added to the modes' widths. Of the heat in those grains, tunnelling aside, half is carried below 87 cm⁻¹ and nine tenths below 244, and the lowest three branches carry 57%. With tunnelling, the conductivity within such a grain is 1.64 W/(m K) along a, 1.64 along b and 1.36 along c. Tunnelling isn't calculated again for the mean values without four-phonon scattering and with one isotope of each element, but is held at 0.31 W/(m K).", "By the fitted force constants, the lowest optical mode at Γ is 82 cm⁻¹, moving the atoms mostly perpendicular to c, with 76% of its kinetic energy on Se (48% on Se1 and 28% on Se2) and 18% on Ca; and the lowest mode of the waves that double the cell, at R, is 40 cm⁻¹, with 100% of its kinetic energy on Se (67% on Se2 and 33% on Se1). Under 40 cm⁻¹ the fit can be off by tens of cm⁻¹, and can hide a weak instability. A mode can be low because its atoms are heavy, so these shares needn't show which atom is held most loosely.", "At 300 K its phonons are strongly damped. Heat then also shifts their frequencies, which is left out, and can change the value by a third or more.", "A separate calculation of its harmonic spectrum, by frozen waves, found no imaginary mode at its own wavevectors."]}, "run_times": {"this_property": ["Drawing of randomly displaced supercells: 1 s on 4 vCPUs (AMD EPYC).", "r²SCAN single point, 84 runs: from 12 s (16 atoms, 2×2×2 k-mesh) to 44 s (28 atoms, 12 k-points) on 4 vCPUs (Intel Xeon), summing to 36 min.", "r²SCAN single point, 16 runs: from 5 s (32 atoms, 12 k-points) to 33 s (32 atoms, 3×3×3 k-mesh) on 16 vCPUs, summing to 4.4 min.", "r²SCAN DFPT permittivity and Born charges with their ground state (4 atoms, 150 k-points, further k-points of its own for the field's response): 47 s on 4 vCPUs (Intel Xeon).", "phono3py and FourPhonon, phonon Boltzmann transport with three-phonon scattering and randomly sampled four-phonon processes, after a fit of force constants to given forces (4 atoms, 3,757 three-phonon q-points): 2.6 min on 16 vCPUs (AMD EPYC).", "Together these used 4.3 vCPU-hours."]}}